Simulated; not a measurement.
{"series": "Selective deposition: each precursor on bare β-Mo₂N(001)", "what_changes": "the precursor", "about": "These values are gathered from the members' own records, and the series may have further members that aren't given here. A pair of members is compared in the methods that have both. The methods disagree on it if two put it in opposite orders, each by more than any stated margin, and it's otherwise too close to tell if one is within that margin. Signs are counted likewise. A percentage is null where the mean size is within the margin. Agreement between methods doesn't show that they're right.", "quantities": [{"quantity": "the whole molecule's adsorption energy, in eV", "methods_and_checks": ["Plane-wave PAW DFT on slabs in the DFT code. Learned potentials proposed the structures, r²SCAN+rVV10 converged them, and any other method is a single point on those. Energies have no zero-point terms. The fastest of the searched reactions is taken for each member, by transition-state theory at 250 °C and 10 Pa, so its sort can change along the series. No rate can exceed the gas's collisions with a site. A star marks what is bound to the surface, and an amorphous face is one small patch, whose sites may not be typical. A product can fall back until its by-product leaves, or until a further step uses it up, which is assumed to take a second. An H atom that splits off an arriving molecule on a metal is assumed not to return. This method's transition states missed our check against measurements: r²SCAN+rVV10 put 18 of 19, mostly of small molecules on silicon and metals, lower against the gas than experiments do, and was off by 0.38 eV on average (76% of their mean size, or 3.7 decades in a rate at 250 °C), and rev-vdW-DF2 by 0.30 eV (59%). A second check judged r²SCAN+rVV10's mean errors by pass marks that we fixed beforehand. Its measurements are mostly of small molecules, and its desorptions mostly of weakly bound ones, near 200 K. The 55 free-energy barriers to desorption from metals were 22% off, mostly too high, which passes, but is no better than guessing one value for all (rev-vdW-DF2 was 30% off, mostly too low, and misses). Without Au and Ag r²SCAN+rVV10's error is 32%, which would miss. The 31 on bare oxides and graphite were 18% off, which passes (rev-vdW-DF2 was 29% off, and misses). The 20 prefactors of desorption were 1.5 decades off, mostly too high, which only just passes, but is no better than guessing one value for all. The 16 free-energy barriers to a first reaction on metals were 26% off, mostly too low, which misses (rev-vdW-DF2 was 26% off, mostly too low, and misses). The 14 free-energy barriers to a layer's decomposition on metals were 51% off, mostly too high, which misses, and is no better than guessing one value for all (rev-vdW-DF2 was 50% off, and misses). The worst was four times too high, in a perfect layer that left its fragments no free site, and 3 more layers gave no value. The 10 chances that a precursor reacts at a collision were 4.2 decades off, too high in 8, which misses, and is no better than guessing one value for all (rev-vdW-DF2 was 4.0 decades off, too high in 8, and misses). About half of those references are our estimates from the dose that saturates a face, whereas the calculation is for its best site. The 12 chances that H₂ or CH₄ reacts at a collision with a metal were 1.6 decades off, too high in 12, which passes (rev-vdW-DF2 was 1.0 decades off, too high in 10, and passes). The 43 full layers' densities were 27% off, which misses. On metals the outcome was right for 42 of 43 molecules that react on heating, and 18 of 27 that leave whole, which misses. Another 5 of its slowest cases hadn't ended. No rate was checked for a precursor of Mo, Ru or Hf, on a native oxide, or for any precursor on a layer. These are calculated steps on ideal slabs, and no forecast of whether or where a film grows, even where the methods agree. A rule that we built on such steps called 22 of 50 published cases of selective deposition rightly (44%), where always saying “no selectivity” gets 25."], "members": [{"member": "Hf(NMe₂)₄ [tetrakis(dimethylamido)hafnium]", "r²SCAN+rVV10": -4.12, "rev-vdW-DF2": -3.51, "optB88-vdW": -3.63}, {"member": "HfCl₄ [hafnium tetrachloride]", "r²SCAN+rVV10": -4.08, "rev-vdW-DF2": -3.54, "optB88-vdW": -3.52}, {"member": "MoCl₅ [molybdenum pentachloride]", "r²SCAN+rVV10": -7.24, "rev-vdW-DF2": -6.42, "optB88-vdW": -6.42}, {"member": "MoO₂Cl₂ [dichlorodioxomolybdenum]", "r²SCAN+rVV10": -5.79, "rev-vdW-DF2": -5.14, "optB88-vdW": -5.15}, {"member": "Ru(tmm)(CO)₃ [tricarbonyl(trimethylenemethane)ruthenium]", "note": "The bound molecule has a bond far longer than in the gas (Ru–C, by 43%), so it's only loosely called whole. Its binding, and the barriers that count from it, are those of a molecule that has already opened or partly come apart.", "r²SCAN+rVV10": -4.07, "rev-vdW-DF2": -3.48, "optB88-vdW": -3.38}]}, {"quantity": "the energy of the fastest reaction's top, from the reactants, in eV", "methods_and_checks": ["Plane-wave PAW DFT on slabs in the DFT code. Learned potentials proposed the structures, r²SCAN+rVV10 converged them, and any other method is a single point on those. Energies have no zero-point terms. The fastest of the searched reactions is taken for each member, by transition-state theory at 250 °C and 10 Pa, so its sort can change along the series. No rate can exceed the gas's collisions with a site. A star marks what is bound to the surface, and an amorphous face is one small patch, whose sites may not be typical. A product can fall back until its by-product leaves, or until a further step uses it up, which is assumed to take a second. An H atom that splits off an arriving molecule on a metal is assumed not to return. This method's transition states missed our check against measurements: r²SCAN+rVV10 put 18 of 19, mostly of small molecules on silicon and metals, lower against the gas than experiments do, and was off by 0.38 eV on average (76% of their mean size, or 3.7 decades in a rate at 250 °C), and rev-vdW-DF2 by 0.30 eV (59%). A second check judged r²SCAN+rVV10's mean errors by pass marks that we fixed beforehand. Its measurements are mostly of small molecules, and its desorptions mostly of weakly bound ones, near 200 K. The 55 free-energy barriers to desorption from metals were 22% off, mostly too high, which passes, but is no better than guessing one value for all (rev-vdW-DF2 was 30% off, mostly too low, and misses). Without Au and Ag r²SCAN+rVV10's error is 32%, which would miss. The 31 on bare oxides and graphite were 18% off, which passes (rev-vdW-DF2 was 29% off, and misses). The 20 prefactors of desorption were 1.5 decades off, mostly too high, which only just passes, but is no better than guessing one value for all. The 16 free-energy barriers to a first reaction on metals were 26% off, mostly too low, which misses (rev-vdW-DF2 was 26% off, mostly too low, and misses). The 14 free-energy barriers to a layer's decomposition on metals were 51% off, mostly too high, which misses, and is no better than guessing one value for all (rev-vdW-DF2 was 50% off, and misses). The worst was four times too high, in a perfect layer that left its fragments no free site, and 3 more layers gave no value. The 10 chances that a precursor reacts at a collision were 4.2 decades off, too high in 8, which misses, and is no better than guessing one value for all (rev-vdW-DF2 was 4.0 decades off, too high in 8, and misses). About half of those references are our estimates from the dose that saturates a face, whereas the calculation is for its best site. The 12 chances that H₂ or CH₄ reacts at a collision with a metal were 1.6 decades off, too high in 12, which passes (rev-vdW-DF2 was 1.0 decades off, too high in 10, and passes). The 43 full layers' densities were 27% off, which misses. On metals the outcome was right for 42 of 43 molecules that react on heating, and 18 of 27 that leave whole, which misses. Another 5 of its slowest cases hadn't ended. No rate was checked for a precursor of Mo, Ru or Hf, on a native oxide, or for any precursor on a layer. These are calculated steps on ideal slabs, and no forecast of whether or where a film grows, even where the methods agree. A rule that we built on such steps called 22 of 50 published cases of selective deposition rightly (44%), where always saying “no selectivity” gets 25."], "members": [{"member": "Hf(NMe₂)₄ [tetrakis(dimethylamido)hafnium]", "note": "Hf(NMe₂)₄ → C₈H₂₃HfN₄* + H*, by C–H scission, on the face's metal atoms.", "r²SCAN+rVV10": -3.52, "rev-vdW-DF2": -2.93, "optB88-vdW": -3.0}, {"member": "HfCl₄ [hafnium tetrachloride]", "note": "HfCl₄ → HfCl₃* + Cl*. Its product is only a shoulder just past the saddle, and no settled form of it was found.", "r²SCAN+rVV10": -3.2, "rev-vdW-DF2": -2.69, "optB88-vdW": -2.68}, {"member": "MoCl₅ [molybdenum pentachloride]", "note": "MoCl₅ → MoCl₄* + Cl*.", "r²SCAN+rVV10": -6.94, "rev-vdW-DF2": -6.1, "optB88-vdW": -6.12}, {"member": "MoO₂Cl₂ [dichlorodioxomolybdenum]", "note": "MoO₂Cl₂ → MoO₂Cl* + Cl*.", "r²SCAN+rVV10": -5.41, "rev-vdW-DF2": -4.75, "optB88-vdW": -4.78}, {"member": "Ru(tmm)(CO)₃ [tricarbonyl(trimethylenemethane)ruthenium]", "note": "Ru(tmm)(CO)₃ → Ru(tmm)(CO)₂* + CO*. A stretch of its way has no located saddle, and a higher one may lie there. Its top has no imaginary vibration among the atoms that were moved, so it's very flat, or needs more of the face to move. The bound molecule has a bond far longer than in the gas (Ru–C, by 43%), so it's only loosely called whole. Its binding, and the barriers that count from it, are those of a molecule that has already opened or partly come apart.", "rev-vdW-DF2": -2.45, "optB88-vdW": -2.43}]}, {"quantity": "the fastest reaction's barrier from the bound molecule, in eV"}, {"quantity": "the fastest reaction's effective free-energy barrier G at 250 °C and 10 Pa, in eV, such that its rate for a site is (kT/h) exp(−G/kT)", "methods_and_checks": ["Plane-wave PAW DFT on slabs in the DFT code. Learned potentials proposed the structures, r²SCAN+rVV10 converged them, and any other method is a single point on those. Energies have no zero-point terms. The fastest of the searched reactions is taken for each member, by transition-state theory at 250 °C and 10 Pa, so its sort can change along the series. No rate can exceed the gas's collisions with a site. A star marks what is bound to the surface, and an amorphous face is one small patch, whose sites may not be typical. A product can fall back until its by-product leaves, or until a further step uses it up, which is assumed to take a second. An H atom that splits off an arriving molecule on a metal is assumed not to return. This method's transition states missed our check against measurements: r²SCAN+rVV10 put 18 of 19, mostly of small molecules on silicon and metals, lower against the gas than experiments do, and was off by 0.38 eV on average (76% of their mean size, or 3.7 decades in a rate at 250 °C), and rev-vdW-DF2 by 0.30 eV (59%). A second check judged r²SCAN+rVV10's mean errors by pass marks that we fixed beforehand. Its measurements are mostly of small molecules, and its desorptions mostly of weakly bound ones, near 200 K. The 55 free-energy barriers to desorption from metals were 22% off, mostly too high, which passes, but is no better than guessing one value for all (rev-vdW-DF2 was 30% off, mostly too low, and misses). Without Au and Ag r²SCAN+rVV10's error is 32%, which would miss. The 31 on bare oxides and graphite were 18% off, which passes (rev-vdW-DF2 was 29% off, and misses). The 20 prefactors of desorption were 1.5 decades off, mostly too high, which only just passes, but is no better than guessing one value for all. The 16 free-energy barriers to a first reaction on metals were 26% off, mostly too low, which misses (rev-vdW-DF2 was 26% off, mostly too low, and misses). The 14 free-energy barriers to a layer's decomposition on metals were 51% off, mostly too high, which misses, and is no better than guessing one value for all (rev-vdW-DF2 was 50% off, and misses). The worst was four times too high, in a perfect layer that left its fragments no free site, and 3 more layers gave no value. The 10 chances that a precursor reacts at a collision were 4.2 decades off, too high in 8, which misses, and is no better than guessing one value for all (rev-vdW-DF2 was 4.0 decades off, too high in 8, and misses). About half of those references are our estimates from the dose that saturates a face, whereas the calculation is for its best site. The 12 chances that H₂ or CH₄ reacts at a collision with a metal were 1.6 decades off, too high in 12, which passes (rev-vdW-DF2 was 1.0 decades off, too high in 10, and passes). The 43 full layers' densities were 27% off, which misses. On metals the outcome was right for 42 of 43 molecules that react on heating, and 18 of 27 that leave whole, which misses. Another 5 of its slowest cases hadn't ended. No rate was checked for a precursor of Mo, Ru or Hf, on a native oxide, or for any precursor on a layer. These are calculated steps on ideal slabs, and no forecast of whether or where a film grows, even where the methods agree. A rule that we built on such steps called 22 of 50 published cases of selective deposition rightly (44%), where always saying “no selectivity” gets 25."], "members": [{"member": "Hf(NMe₂)₄ [tetrakis(dimethylamido)hafnium]", "note": "Hf(NMe₂)₄ → C₈H₂₃HfN₄* + H*, by C–H scission, on the face's metal atoms. In r²SCAN+rVV10 that rate is 10^4.1 s⁻¹. By r²SCAN+rVV10 at 250 °C its H could return within a second, so its rate holds only if that H is carried off. Even unreacted, the molecule stays bound for over a second.", "r²SCAN+rVV10": 0.93, "rev-vdW-DF2": 0.93, "optB88-vdW": 0.93}, {"member": "HfCl₄ [hafnium tetrachloride]", "note": "HfCl₄ → HfCl₃* + Cl*. Its product is only a shoulder just past the saddle, and no settled form of it was found. No value is given, since a reaction is crossed far faster than any lasts, so that the rate would rest on what happens next. Even unreacted, the molecule stays bound for over a second."}, {"member": "MoCl₅ [molybdenum pentachloride]", "note": "MoCl₅ → MoCl₄* + Cl*. In r²SCAN+rVV10 that rate is 10^4.1 s⁻¹. Even unreacted, the molecule stays bound for over a second.", "r²SCAN+rVV10": 0.93, "rev-vdW-DF2": 0.93, "optB88-vdW": 0.94}, {"member": "MoO₂Cl₂ [dichlorodioxomolybdenum]", "note": "MoO₂Cl₂ → MoO₂Cl* + Cl*. No value is given, since a reaction is crossed far faster than any lasts, so that the rate would rest on what happens next. Even unreacted, the molecule stays bound for over a second."}, {"member": "Ru(tmm)(CO)₃ [tricarbonyl(trimethylenemethane)ruthenium]", "note": "Ru(tmm)(CO)₃ → Ru(tmm)(CO)₂* + CO*. A stretch of its way has no located saddle, and a higher one may lie there. Its top has no imaginary vibration among the atoms that were moved, so it's very flat, or needs more of the face to move. In r²SCAN+rVV10 that rate is 10^3.4 s⁻¹. Even unreacted, the molecule stays bound for over a second. The bound molecule has a bond far longer than in the gas (Ru–C, by 43%), so it's only loosely called whole. Its binding, and the barriers that count from it, are those of a molecule that has already opened or partly come apart.", "r²SCAN+rVV10": 1.0, "rev-vdW-DF2": 1.08, "optB88-vdW": 1.01}]}]}